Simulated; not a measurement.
{"property": "adsorption energy", "adsorbate": "IMe", "adsorbate_name": "1,3-dimethylimidazol-2-ylidene", "adsorbate_formula": "C5H8N2", "surface": "bare Cu(111)", "series": ["Adsorption of IMe on the close-packed faces of bare metals, changing the metal", "Adsorption of IMe on the metals, nitrides and oxides that meet in selective deposition, changing the surface"], "definition": "The energy of the slab with one adsorbate, less those of the relaxed clean slab and the free adsorbate, so that a negative one means binding. It has no zero-point, thermal or spin–orbit term.", "method": "Plane-wave PAW DFT, with a dipole correction and Gaussian smearing of 0.2 eV, extrapolated to none. r²SCAN+rVV10 relaxed the slabs at a cutoff of 570 eV with a shifted 2×2 mesh, and their energies are single points with a shifted 4×4 mesh. rev-vdW-DF2 and vdW-DF2 each relaxed the lowest structure and its references again, with no search of its own (so a looser form may be lower in it) and with the slab scaled to its own lattice, at 510 eV (570 for vdW-DF2). The free adsorbate is in a box, at Γ with 0.01 eV of smearing, relaxed from a conformer that the learned potential OrbMol chose. The DFT code's cutoffs are the middle of a smooth edge, and its single points have its search for lower electronic states. The slab's runs have no spin.", "slab": "The slab was cut from the bulk crystal, with 4 atomic layers. The lowest 2 are held at the bulk's places. Its cell has 64 Cu, and one adsorbate on one side, which is 1.14 per nm².", "search": "The learned potential PET-MAD with D3 and another learned potential proposed poses from 240 starts and 48 further moves. DFT took a few steps in 6 trials, and went on to relax 2. The search was for the whole molecule, and didn't look for its reactions, whose products may lie much lower. Starts were put in contact, so a barrier may lie between the gas and a structure here.", "known_errors": "Against 16 measured energies of NH₃ and small organic molecules on Cu, Ag, Au and Pt, r²SCAN+rVV10 failed our check. It missed them by 0.22 eV on average (31% of their mean), always binding too strongly, and changes between like cases by 0.22 eV (42%). The other methods' errors in the energies were 11% in rev-vdW-DF2, 34% in vdW-DF2 and 55% in RPBE (4 cases). Against the RPA on its own structures, on Cu, Ru, Mo and TiN, r²SCAN+rVV10 bound molecules more strongly by 0.42 eV on average (44%, in 38 cases), and atoms and radicals by 0.45 eV (12%, in 17). rev-vdW-DF2 did so by 21% and 13%. In 70 random cases, two searches that were at least as thorough as this one differed by over 0.05 eV in five (by up to 1.2 eV, or about 50%), and in a sixth only one of them found a minimum with the molecule whole. So a lower structure is missed in a few per cent or more. In 25 cases, 1.3 to 2 times the area moved the energy by 0.02 eV on average (1%), and 0.19 at most. On ten metallic faces two more held layers moved CO's and O's energies by 0.06 eV on average (2%), and by 0.13 at most.", "adsorption_energy_eV": {"r²SCAN+rVV10": -1.76, "rev-vdW-DF2": -1.5, "vdW-DF2": -1.13}, "agreement": "The 3 functionals agree on the sign. They span 0.63 eV, or 36% of r²SCAN+rVV10's value.", "log10_of_the_desorption_rate_per_s": {"about": "Only an estimate, which takes the binding energy for the barrier. Its prefactor of 1e16 per second is assumed, and could be off by two or three powers of ten. Each 0.1 eV of error in the energy is about another, and r²SCAN+rVV10 mostly binds too strongly, so the true rate is probably higher, and may lie outside the range. A reaction may come first.", "150 °C": {"r²SCAN+rVV10": -5, "range_over_the_functionals": [-5, 3]}, "300 °C": {"r²SCAN+rVV10": 1, "range_over_the_functionals": [1, 6]}}, "in_r²SCAN+rVV10": {"geometry": {"about": "A bond here is a distance within 0.4 Å of the sum of two covalent radii, or 0.3 Å with H.", "binding": "1 of its C is bonded to 1 Cu of the surface.", "bonds_to_the_surface": {"adsorbate C (which had bonds to 2 N) to surface Cu": {"ang": [1.98], "bond_index_ICOBI": [0.37]}}, "height_of_its_lowest_C_over_the_outermost_Cu_ang": 2.33, "its_most_changed_bonds_free_and_adsorbed_ang": {"C–H": [[1.086, 1.097], [1.086, 1.094], [1.091, 1.096], [1.091, 1.094]]}, "angles_free_and_adsorbed_deg": {"at its bonded C": [[101.7], [102.7]]}, "largest_move_in_the_slab_but_for_H_ang": {"Cu": 0.37}, "shortest_distance_to_its_periodic_images_ang": 3.96}, "parts_of_the_energy_eV": {"straining_the_slab": 0.24, "straining_the_adsorbate": 0.13, "between_its_periodic_images_without_the_slab": 0.01, "joining_the_two_in_those_shapes": -2.14}, "rVV10's_term_within_the_whole_eV": -0.49, "bader_charges_e": {"net_on_the_adsorbate's_atoms": 0.11, "at_its_closest_bonds_before_and_after": {"adsorbate C (which had bonds to 2 N)": [0.79, 0.79], "surface Cu": [-0.03, 0.17]}}, "dipole_of_the_free_adsorbate_debye": 2.51, "work_function_clean_and_covered_eV": [4.93, 2.87], "d_band_centre_of_the_clean_site_from_the_fermi_level_eV": {"Cu": -2.6}, "structure": {"about": "In Å, from the slab's nearest atom, with z along the outward normal.", "cell_ang": [[10.07, 0.0, 0.0], [-5.035, 8.721, 0.0], [0.0, 0.0, 27.0]], "adsorbate": ["C 1.03 2.24 2.47", "N 0.44 0.97 2.83", "C 0.26 0.62 4.15", "C -0.32 -0.60 4.15", "N -0.47 -0.96 2.83", "C -1.05 -2.23 2.46", "C -0.01 0.00 1.98", "H 0.31 2.87 1.94", "H 1.37 2.75 3.37", "H 1.90 2.08 1.81", "H 0.55 1.27 4.96", "H -0.63 -1.24 4.96", "H -1.36 -2.76 3.37", "H -1.94 -2.08 1.83", "H -0.33 -2.84 1.92"], "nearest_atoms_of_the_slab": ["Cu 0.00 0.00 0.00", "Cu 1.26 2.19 -0.42", "Cu -1.27 -2.19 -0.42", "Cu 0.00 4.37 -0.38", "Cu 0.01 -4.37 -0.39", "Cu 1.28 -2.19 -0.38", "Cu -3.79 -2.18 -0.37", "Cu -1.27 2.20 -0.37", "Cu 3.78 2.18 -0.38", "Cu -2.54 0.00 -0.36", "Cu 2.53 -0.01 -0.37", "Cu 2.52 4.36 -0.40"]}}, "as_the_other_functionals_relaxed_it": {"rev-vdW-DF2": {"lattice_longer_by_percent": 1.3, "bond_from_its_C_to_Cu_ang": 1.99}, "vdW-DF2": {"lattice_longer_by_percent": 5.4, "bond_from_its_C_to_Cu_ang": 2.04}}, "orbital_levels_from_the_vacuum_eV": {"about": "An empty level within 1.2 eV of the vacuum is left out.", "r²SCAN+rVV10": {"free_adsorbate": {"highest_filled": -5.04}}}, "runs_below": "They are those on the slab with its adsorbate, and any that ran out of memory. The references' had like inputs, and are left out with their warnings. The first steps were stopped after six on purpose, which the DFT code can call a failure.", "run_times": ["relaxations with a learned potential, and not DFT (79 atoms): 39 s on one shared H100.", "search for poses with the learned potential PET-MAD-S 1.6.0 and D3 (79 atoms): 1,045 s on 16 vCPUs (AMD EPYC).", "r²SCAN+rVV10 first steps from several poses in the DFT code, 2 runs (79 atoms): 374 to 766 s each on 8 vCPUs (AMD EPYC).", "r²SCAN+rVV10 relaxation, 2 runs (79 atoms): 89 to 822 s each on 8 vCPUs (AMD EPYC).", "r²SCAN+rVV10 single point (79 atoms): 660 s on 16 vCPUs (AMD EPYC).", "rev-vdW-DF2 relaxation (79 atoms): 343 s on 8 vCPUs (AMD EPYC).", "rev-vdW-DF2 single point (79 atoms): 100 s on 16 vCPUs (AMD EPYC).", "vdW-DF2 relaxation (79 atoms): 464 s on 8 vCPUs (AMD EPYC).", "vdW-DF2 single point (79 atoms): 135 s on 16 vCPUs (AMD EPYC)."]}